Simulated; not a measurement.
{"formula": "Cd3P2", "space_group": "P4_2/nmc", "property": "relaxed structure and ground state", "method": {"name": "LAK", "program": "VASP 6.6.1", "in_general": "The crystal is relaxed with density functional theory in VASP, a plane-wave PAW code, using LAK, a meta-GGA functional, with spin. DFT starts from a learned potential's guess (PET-MAD or PET-OMat) where that lies near the starting structure, and from the starting structure too where the guess goes far. A few collinear magnetic orders are tried wherever a moment survives, and the relaxation keeps the starting symmetry unless such an order lowers it. All this is at 0 K, for perfectly ordered crystals, without zero-point energy, spin–orbit coupling, a Hubbard U or long-range dispersion forces. VASP gives the energies, forces and stresses, and our own optimiser moves the atoms and the cell, with the stress corrected for the finite cutoff.", "caveats": ["This is the tetragonal Cd₃P₂, of the Zn₃P₂ type. It has also been described as cubic."]}, "values": {"volume_Å3_per_atom": 25.09, "density_g_per_cm3": 5.28, "formation_energy_eV_per_atom": -0.224, "band_gap_eV": 0.6, "least_direct_gap_eV": 0.6, "magnetic_order": "none"}, "structure": {"origin_choice": 2, "cell": {"a": 8.941, "c": 12.553}, "sites": [["Cd", "8g", 0.25, 0.0397, 0.1324], ["Cd", "8g", 0.25, 0.5055, 0.3995], ["Cd", "8g", 0.25, 0.5378, 0.8509], ["P", "4c", 0.75, 0.25, 0.0056], ["P", "4d", 0.25, 0.25, 0.4909], ["P", "8f", 0.0076, 0.9924, 0.25]], "relaxed_in": "LAK", "starting_structure": "a calculated one from the Materials Project", "before_relaxation": {"space_group": "P4_2/nmc", "origin_choice": 2, "cell": {"a": 8.803, "c": 12.35}, "sites": [["Cd", "8g", 0.25, 0.0389, 0.1323], ["Cd", "8g", 0.25, 0.5069, 0.4002], ["Cd", "8g", 0.25, 0.5353, 0.8505], ["P", "4c", 0.75, 0.25, 0.0078], ["P", "4d", 0.25, 0.25, 0.4909], ["P", "8f", 0.0075, 0.9925, 0.25]]}}, "notes_on_the_results": {"notes": ["Relaxed Cd₃P₂: space group P4_2/nmc, 40 atoms in the primitive cell, 25.09 Å³ per atom, 5.28 g/cm³", "Neighbours: Cd1 has 4 P (1 at 2.59, 2 at 2.66 and 1 at 3.12 Å) [CdP₄ tetrahedron, uneven bonds, angles 100 to 120°]. Cd2 has 4 P (2 at 2.56 and 2 at 2.87 Å) [CdP₄ tetrahedron, uneven bonds, angles 98 to 122°]. Cd3 has 4 P (1 at 2.62, 2 at 2.66 and 1 at 3.12 Å) [CdP₄ tetrahedron, uneven bonds, angles 98 to 120°]. P1 has 6 Cd (2 at 2.56, 2 at 2.62 and 2 at 3.12 Å). P2 has 6 Cd (2 at 2.56, 2 at 2.59 and 2 at 3.12 Å). P3 has 6 Cd (4 at 2.66 and 2 at 2.87 Å). The shortest Cd–Cd distance is 3.38 Å.", "Formation energy: −0.224 eV per atom, from hcp Cd (space group P6_3/mmc) and black P (space group Cmce; measured enthalpies usually start from red P or else from white P, which lies higher).", "Magnetism: no moments survive from a start with parallel spins.", "Band gap (LAK): 0.60 eV, direct, at Γ."]}, "run_times": {"this_calculation": ["The learned potential PET-MAD, first guess at the structure, which DFT may not use (40 atoms): 13 s on 4 vCPUs (AMD EPYC).", "VASP, LAK single point (40 atoms, 8 k-points, spin-polarised, light settings): 30 min on 4 vCPUs (AMD EPYC).", "VASP, LAK single point, 2 runs (40 atoms): 11 min (36 k-points) and 12 min (32 k-points) on 16 vCPUs (AMD EPYC).", "The learned potential PET-OMat, finite-difference Hessian to precondition DFT's relaxation (40 atoms): 10 s on 4 vCPUs (AMD EPYC).", "VASP, LAK relaxation (40 atoms, 18 k-points, 7 steps): 48 min on 16 vCPUs (AMD EPYC).", "VASP, LAK single point with band energies (40 atoms, 36 k-points, bands at 36 k-points): 44 min on 16 vCPUs (AMD EPYC).", "Together these used 33 vCPU-hours."]}}